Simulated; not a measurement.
{"formula": "TlBi2MnO6", "space_group": "P1", "property": "refractive index and optical absorption", "method": {"name": "r²SCAN+U by independent particles, moved to HSE06's gap, without excitons, local fields, phonons or spin–orbit coupling", "program": "dft", "known_error": "We have no test on magnets, and in our tests on 54 other crystals with direct gaps over 1.2 eV, it missed the refractive index measured below the gap by 3% on average."}, "notes": ["In a magnet one shift for all transitions is crude, and those within an ion's own shell, which colour many such crystals, are missing. If p, d or f levels of Tl and Bi form a band edge, spin–orbit coupling mixes them, which can brighten a weak or forbidden transition, though not one that parity forbids.", "The onsets share the error of HSE06's gap. In our tests on 44 magnetic insulators of 3d metals, HSE06 missed the measured gap, mostly an edge of absorption, by 0.7 eV on average, and was usually too wide.", "The remaining notes are on the crystal's structure and ground state.", "In our tests on oxides, the gap in r²SCAN with a U missed measured ones by 0.5 eV on average, and was about as often too wide as too narrow.", "r²SCAN+U can choose the wrong magnetic order, or give one to a crystal that really has none."], "structure": {"cell": {"a": 5.563, "b": 5.965, "c": 5.804, "alpha": 118.97, "beta": 90.63, "gamma": 117.46}, "sites": [["Tl", "1a", 0, 0, 0], ["Bi", "1a", 0.2555, 0.538, 0.8139], ["Bi", "1a", 0.7886, 0.5606, 0.3351], ["Mn", "1a", 0.494, 0.9613, 0.4595], ["O", "1a", 0.1412, 0.4611, 0.1481], ["O", "1a", 0.1961, -0.0287, 0.6242], ["O", "1a", 0.3419, -0.0246, 0.1595], ["O", "1a", 0.6261, 0.8354, 0.6586], ["O", "1a", 0.7107, 0.8481, 0.2162], ["O", "1a", 0.8367, 0.471, 0.6772]], "relaxed_in": "r²SCAN+U (U = 1.7 eV on Mn)", "starting_structure": "a calculated one from the Alexandria database"}, "values": {"refractive_index_at_long_wavelengths": 2.41, "electronic_permittivity": 5.81, "refractive_index_at_589_nm": 2.59, "refractive_index_at_589_nm_by_polarisation": {"at 55° from b": 2.57, "nearly perpendicular to the ab plane": 2.58, "at 28° from a": 2.62}, "birefringence_at_long_wavelengths": 0.114, "birefringence_at_589_nm": 0.055, "abbe_number": null, "onset_of_direct_absorption_at_1_per_μm_eV": 2.41, "onset_above_band_gap_eV": 0.11, "onset_of_direct_absorption_at_10_per_μm_eV": 3.42, "direct_absorption_at_589_nm_per_μm": 0, "efficiency_of_an_ideal_solar_cell_0.5_μm_thick_by_direct_absorption_percent": 13.4}, "ground_state": {"method": "r²SCAN+U", "program": "dft", "energy_above_hull_meV_per_atom": 78, "magnetic_order": "antiferromagnetic"}, "notes_on_the_results": {"notes": ["Every transition is moved up by 1.06 eV, which makes the least direct gap 2.41 eV, as in HSE06. The band gap in HSE06 is 2.30 eV, and without phonons nothing is absorbed between the two.", "The transition across r²SCAN+U's least direct gap is weak: its Kane energy 2|p|²/m is 0.22 eV, as a mean over polarisations. The first transition at that point whose mean Kane energy is 1 eV or more lies 2.98 eV higher.", "The polarisations' onsets lie close together: their spread, from where one reaches 1 per μm to where all do, is 0.07 eV.", "Up to 9 eV, the mean ε₂, smoothed by 0.1 eV, has peaks of 0.95 at 2.5 eV, 4.4 at 4.4 eV, 7.4 at 5.5 eV and 7.5 at 7.7 eV.", "The mean index rises by 0.0481 from 656 to 486 nm, for an Abbe number of 33.1, which doesn't count, since the crystal absorbs at or near those wavelengths.", "Sunlight (AM1.5G) offers 8.9 mA/cm² above the band gap of 2.30 eV, of which a film 500 nm thick on a mirror, with no reflection at its front, absorbs 7.3 by direct transitions. With only the radiative loss of a perfect absorber with that gap, a film's efficiency would be 13.4%."]}, "run_times": {"this_property": ["HSE06 single point with band energies (20 atoms, 24 k-points, bands at 5 k-points, spin-polarised): 42 s on 16 vCPUs (AMD EPYC).", "r²SCAN+U single point with independent-particle optics (20 atoms, 140 k-points, 70-point k-mesh for the optics, 165 bands, k·p interpolation between the k-points, spin-polarised): 78 s on 16 vCPUs (AMD EPYC).", "r²SCAN+U single point with independent-particle optics (20 atoms, 140 k-points, 1 k-point for the optics, 37 empty bands, spin-polarised): 3.2 min on 16 vCPUs (Intel Xeon).", "Together these used 84 vCPU-minutes."]}}